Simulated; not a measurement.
{"formula": "C15H10CdO6", "space_group": "P2/c", "property": "point defect", "of": {"defect": "Cl on O's site", "site": ["O", "2e", 0, 0.5066, 0.25]}, "method": {"name": "HSE06 supercell at one k-point, with the atoms held where r²SCAN+rVV10 left them after a search in PBEsol, and corrected for its size", "program": "VASP 6.6.1, with our DFT code for the band gap and the permittivities, and pydefect 0.10.1 for the correction"}, "notes": ["The remaining notes are on the crystal's structure and ground state.", "The gap in r²SCAN+rVV10 is typically 20 to 30% too narrow, by our tests."], "caution": "Some of these results are doubtful; see the notes after them.", "values": {"stable_charges": null, "transition_levels": null}, "structure": {"cell": {"a": 14.846, "b": 6.316, "c": 6.712, "beta": 102.76}, "sites": [["Cd", "2e", 0, 0.1551, 0.25], ["H", "4g", 0.0382, 0.3981, 0.8491], ["H", "4g", 0.1816, 0.4571, 0.1354], ["H", "4g", 0.3149, 0.1041, 0.4844], ["H", "4g", 0.3344, 0.3708, 0.7495], ["H", "4g", 0.4662, 0.0673, 0.0954], ["C", "2f", 0.5, 0.475, 0.25], ["C", "4g", 0.1487, 0.0574, 0.9842], ["C", "4g", 0.239, 0.1649, 0.0539], ["C", "4g", 0.2442, 0.3725, 0.1276], ["C", "4g", 0.3196, 0.0559, 0.0435], ["C", "4g", 0.3294, 0.4683, 0.1925], ["C", "4g", 0.4047, 0.1526, 0.1081], ["C", "4g", 0.4108, 0.3589, 0.1856], ["O", "2e", 0, 0.5066, 0.25], ["O", "2f", 0.5, 0.6692, 0.25], ["O", "4g", 0.0735, 0.1624, 0.9694], ["O", "4g", 0.147, 0.1349, 0.435]], "relaxed_in": "r²SCAN+rVV10", "starting_structure": "a measured one from the Crystallography Open Database"}, "ground_state": {"method": "r²SCAN+rVV10", "program": "our DFT code", "energy_above_hull_meV_per_atom": 177, "magnetic_order": "none"}, "notes_on_the_results": {"notes": ["Charges from +1 to −1 were calculated, in a supercell of 128 atoms whose images lie 9.2 Å apart. There, at one mean-value k-point, away from Γ, VASP relaxed eleven defect structures with PBEsol, and then, with r²SCAN+rVV10, the best at each charge that the defect held. A relaxation stops, often at its first step in the second functional, once it is predicted to gain under 4 meV more in the first or 8 meV in the second, and that gain is counted. One that runs out of steps may have up to 50 meV left. The size correction (after Kumagai and Oba) uses a static permittivity of 4.4 to 6.8 by axis. Of three sites it is on the one that is lowest at a charge of +1, by 0.53 and 0.95 eV in PBEsol. Its other charges were started only there, and on another site its levels may differ. Of the four sites that O has, only three were calculated.", "VASP then ran HSE06 on two of the defect's structures and on the perfect cell, with the atoms held. Those are the states that were stable in r²SCAN or might become so, and the hybrid hasn't tested any other charge. The valence-band top is the perfect cell's highest level, moved by r²SCAN's step from its k-point to the true top, and the gap of 3.3 eV is HSE06's by our DFT code.", "Its levels in HSE06 aren't settled, since not every run finished soundly.", "Counting from the valence-band top, the study from r²SCAN+rVV10's energies, in the same gap, has (+1/0) not settled.", "These further numbers aren't settled. HSE06 has only a state at a charge of +1, and so no level.", "The remaining notes are on the crystal's structure and ground state.", "Its volume ends 7% smaller and its cell's c ends 6% shorter than in the measured structure from which it began. The calculation leaves out thermal and zero-point expansion."], "on_the_method": {"known_error": "Twenty donors' levels were 0.13 eV from measured ones on average, but the eight deeper than 0.1 eV were 0.3 off and the worst 1.2."}}, "run_times": {"this_property": ["Our DFT code, r²SCAN single point, 2 runs (64 atoms): 11 s (18 k-points) and 22 s (72 k-points) on 16 vCPUs (AMD EPYC).", "Our DFT code, r²SCAN single point with band energies, 3 runs (64 atoms): from 14 s (18 k-points, bands at 22 k-points) to 28 s (18 k-points, bands at 56 k-points) on 16 vCPUs, summing to 63 s.", "Our DFT code, HSE06 single point with band energies (64 atoms, 18 k-points, bands at 2 k-points): 3.5 min on 32 vCPUs (Intel Xeon).", "Our DFT code, r²SCAN DFPT Γ-point phonons, permittivity and Born charges with their ground state (64 atoms, 32 k-points, further k-points of its own for the field's response): 5.3 min on 16 vCPUs (Intel Xeon).", "pydefect, finite-size charge corrections, 20 runs: 2 to 9 s each on 4 vCPUs (AMD EPYC), summing to 72 s.", "Its runs, timed or not, include those on the perfect crystal, and the semilocal search for the defect's structures."]}}